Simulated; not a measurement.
{"formula": "Sr2PdPt3Sb4", "space_group": "P-4m2", "property": "orbital make-up of the electronic states", "method": {"name": "r²SCAN, with Löwdin's projections of the states", "program": "our DFT code", "known_error": "In our tests on 61 crystals, our DFT code and VASP agreed within 0.05 eV on a centre and 1 point on a share nine times in ten, but another choice of orbitals often changes a share by 10 to 60% of itself, and typically moves a centre by 0.1 eV, or by 0.3 for an early metal's d and 0.7 for a metal's p."}, "notes": ["Our DFT code projects the states on free atoms' orbitals, made orthogonal by Löwdin's method, and our own script averages over energy, so counts and shares are approximate.", "A shell's centre is the mean energy of the middle 80% of its filled states, over all its element's atoms, and its marks are the means around their 10% and 90% points. Its count includes its share of the bonds, so a formally empty shell has one too.", "Energies are from the Fermi level, and states are counted down to −12 eV, or −17 for Sb 5s and Sb 5p. A shell may have gaps between its marks, so its centre is a mean and needn't be a level. Weight in a distant band can pull a mark far out, and the centre too.", "Densities of states are of both spins, and are converged to about 5%, except beside narrow peaks and in dips. Those at the Fermi level are averaged over about 0.1 eV, so beside a steep edge they take in its tail.", "The rest of the states lies in shells that aren't named, such as most elements' outer s, or in no orbital, as between the atoms. Most metals' empty p shells aren't projected on, so their neighbours' counts and shares take in part of that weight.", "The empty d shell of Sr is projected on for the shares, and not for the counts.", "The d shell of Sr is wide enough to take in part of the neighbours' states, so its weight at the Fermi level can be too high.", "These states are calculated without spin–orbit coupling, which would split Pt 5d and Sb 5p."], "values": {"filled_shells": {"Pd 4d": {"electrons_per_atom": 9.4, "centre_eV": -3.07, "lower_mark_eV": -4.6, "upper_mark_eV": -1.5}, "Pt 5d": {"electrons_per_atom": 9.2, "centre_eV": -3.6, "lower_mark_eV": -5.3, "upper_mark_eV": -1.7}, "Sb 5s": {"electrons_per_atom": 1.7, "centre_eV": -9.83, "lower_mark_eV": -11.6, "upper_mark_eV": -3.1}, "Sb 5p": {"electrons_per_atom": 3.6, "centre_eV": -3.72, "lower_mark_eV": -6.2, "upper_mark_eV": -0.6}}, "states_at_the_fermi_level_per_eV_per_atom": 0.49, "mean_states_per_eV_per_atom_in_ranges_from_the_fermi_level": {"−1.5 to 0 eV": 0.54, "−0.3 to 0 eV": 0.56, "0 to 0.3 eV": 0.4, "0 to 1.5 eV": 0.33}, "shares_at_the_fermi_level_percent": {"Sb 5p": 40, "Pt 5d": 22, "Sr 4d": 15, "Pd 4d": 8, "Sb 5s": 6, "the rest": 9}, "states_at_the_fermi_level_per_eV_per_atom_of_its_element": {"Sr 4d": 0.37, "Pd 4d": 0.41, "Pt 5d": 0.35, "Sb 5s": 0.074, "Sb 5p": 0.49}}, "structure": {"cell": {"a": 4.691, "c": 10.634}, "sites": [["Sr", "2g", 0, 0.5, 0.2402], ["Pd", "1a", 0, 0, 0], ["Pt", "1b", 0.5, 0.5, 0], ["Pt", "2g", 0, 0.5, 0.6243], ["Sb", "1c", 0.5, 0.5, 0.5], ["Sb", "1d", 0, 0, 0.5], ["Sb", "2g", 0, 0.5, 0.8729]], "relaxed_in": "r²SCAN", "starting_structure": "a calculated one from the Alexandria database"}, "ground_state": {"method": "r²SCAN", "program": "our DFT code", "energy_above_hull_meV_per_atom": 0, "magnetic_order": "none"}, "notes_on_the_results": {"notes": ["Within 1.5 eV of the Fermi level the density of states, per eV and atom and averaged over about 0.1 eV, is highest (0.67) at −1.05 eV. Within 1.5 eV of the Fermi level it is lowest (0.26) at +0.55 eV."]}, "run_times": {"this_property": ["Our DFT code, r²SCAN single point with density of states, 2 runs (10 atoms, 256 k-points, 1,372-point k-mesh for the density of states): 46 s each on 16 vCPUs (AMD EPYC).", "Of these, the runs added for the analysis of the shells (methods run: r²SCAN) used 12 vCPU-minutes.", "Of these, the runs added for the analysis of the Fermi level (methods run: r²SCAN) used 12 vCPU-minutes.", "A calculation may also rest on runs that weren't added for it."]}}